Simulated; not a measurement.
{"formula": "CaVSiO5", "space_group": "C2/c", "property": "lattice thermal conductivity", "of": {"temperature_K": 300}, "method": {"name": "harmonic phonons by finite displacements in r²SCAN+U", "program": "Our DFT code for the forces and phonopy 4.13 for the interpolation, with our own scripts for the force constants and sums", "known_error": "In our tests of r²SCAN, 11 of 136 crystals with a measured structure had an imaginary mode, and in 7 crystals whose lowest mode was at 20i to 73i cm⁻¹, VASP's lay within 9 cm⁻¹ of it."}, "notes": ["The remaining notes are on the crystal's structure and ground state.", "r²SCAN+U can choose the wrong magnetic order, or give one to a crystal that really has none.", "A U can give moments to a compound with one d electron that really has none, as it does the metal SrVO₃, and VO₂, whose ions really pair."], "caution": "Some of these results are doubtful; see the notes after them.", "values": {"conductivity_W_per_m_K": null}, "structure": {"cell": {"a": 6.534, "b": 8.67, "c": 6.91, "beta": 113.41}, "sites": [["Ca", "4e", 0, 0.3318, 0.25], ["V", "4a", 0, 0, 0], ["Si", "4e", 0, 0.6822, 0.25], ["O", "4e", 0, 0.0637, 0.25], ["O", "8f", 0.1037, 0.2111, 0.6155], ["O", "8f", 0.1854, 0.4346, 0.911]], "relaxed_in": "r²SCAN+U (U = 1 eV on V)", "starting_structure": "a calculated one from the Materials Project"}, "ground_state": {"method": "r²SCAN+U", "program": "our DFT code", "energy_above_hull_meV_per_atom": 0, "magnetic_order": "antiferromagnetic", "kind_of_order_is_decided_in_this_method": false}, "notes_on_the_results": {"notes": ["No conductivity was calculated, since the Boltzmann equation needs every phonon to be real.", "There are imaginary modes at 3 of the 6 wavevectors that were calculated. The lowest calculated mode is 207i cm⁻¹ at Γ. It has 70% of its kinetic energy on V and 26% on O, and moves the atoms mostly along c. V moves furthest. So the crystal would distort at 0 K, unless zero-point motion prevents it. Heat can make such a structure stable, which harmonic phonons can't show.", "The remaining notes are on the crystal's structure and ground state.", "The magnetic order is undecided, since the lowest states are too close to rank with confidence.", "The gap depends on the order: in r²SCAN+U and on the same k-points, another state, with a net moment of 1.0 μB per formula unit, has a gap that is 0.28 eV narrower."]}, "run_times": {"this_property": ["Our DFT code, r²SCAN+U single point, 123 runs (spin-polarised): from 47 s to 3.4 min (both of those: 32 atoms, 180 k-points) on 16 vCPUs, summing to 4.0 h.", "Our DFT code, PBEsol+U single point, 2 runs (32 atoms, 24 k-points, spin-polarised): 20 to 22 s each on 4 vCPUs (AMD EPYC).", "Our DFT code, PBEsol+U single point, 2 runs (32 atoms, spin-polarised): 20 s (120 k-points) and 24 s (160 k-points) on 16 vCPUs.", "Our DFT code, PBEsol+U search for the lowest filling of the orbitals (32 atoms, 8 k-points, spin-polarised, light settings): 2.1 min on 4 vCPUs (AMD EPYC).", "Our DFT code, PBEsol+U relaxation (32 atoms, 48 k-points, spin-polarised, 5 steps): 21 s on 16 vCPUs (AMD EPYC).", "Our DFT code, PBEsol+U single point with band energies, 3 runs (32 atoms, 120 k-points, spin-polarised): from 19 s (bands at 10 k-points) to 48 s (bands at 126 k-points) on 16 vCPUs (AMD EPYC), summing to 90 s.", "Our DFT code, PBEsol+U DFPT permittivity and Born charges with their ground state (32 atoms, 72 k-points, further k-points of its own for the field's response, spin-polarised): 2.5 min on 16 vCPUs (AMD EPYC).", "phonopy, phonon spectrum and thermal properties from given force constants (16 atoms): 7 s on 4 vCPUs (AMD EPYC).", "phonopy, phonon density of states from given force constants (16 atoms): 4 s on 4 vCPUs (AMD EPYC).", "Together these used 65 vCPU-hours."]}}